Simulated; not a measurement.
{"series": "Ions by the loss of Me from BMeₙ(PH3), in the gas", "what_changes": "the number of Me ligands, n", "about": "These values are gathered from the members' own records, and the series may have further members that aren't given here. A pair of members is compared in the methods that have both. The methods disagree on it if two put it in opposite orders, each by more than any stated margin, and it's otherwise too close to tell if one is within that margin. Signs are counted likewise. A percentage is null where the mean size is within the margin. Agreement between methods doesn't show that they're right.", "quantities": [{"quantity": "the threshold at 0 K of dissociative attachment, with the electron on what is lost, in eV"}, {"quantity": "the threshold at 0 K of dissociative ionisation, in eV", "methods_and_checks": ["A threshold is the least energy that an electron has to bring for the parts at rest, with no barrier or resonance calculated, and a negative one means that the step gives out energy. Single points in PySCF, in a triple-zeta basis with diffuse functions (quadruple zeta for CCSD(T)), on ωB97X-D3(BJ) structures, with a shared spin–orbit shift and, unless the value is vertical, zero-point energy. A member may never have been made. Each ion has the lowest form that any start reached. Other isomers weren't searched for, and may lie lower. The check that follows covers only the members that are marked as within it. On 16 measured thresholds of dissociative ionisation (of halomethanes, three hydrides and three carbonyls), ωB97M-V is off by a mean of 0.25 eV (2.1%), which passes the limit of 3% that was set beforehand, as do its trends."], "members": [{"member": "e⁻ + BMe(PH3) → B(PH3)⁺ + CH3 + 2 e⁻", "note": "The singlet of BMe(PH3) lies too close to its triplet to be sure of its spin.", "ωB97M-V": 10.37, "PBE0-D3(BJ)": 10.91, "r²SCAN-D4": 10.99, "B2GP-PLYP-D3(BJ)": 10.46, "CCSD(T)": 10.22}, {"member": "e⁻ + BMe2(PH3) → BMe(PH3)⁺ (rearranged) + CH3 + 2 e⁻", "note": "BMe(PH3)⁺ has 1 stretched or broken P–H bond (2.62 Å) and 1 new B–H contact at a bonding distance (1.19 Å). So this value isn't comparable with an intact ion's. BMe(PH3)⁺ keeps 1 imaginary mode, of up to 79i cm⁻¹, which pushing the atoms that way didn't remove.", "ωB97M-V": 9.63, "PBE0-D3(BJ)": 9.74, "r²SCAN-D4": 9.59, "B2GP-PLYP-D3(BJ)": 9.51, "CCSD(T)": 9.65}, {"member": "e⁻ + BMe3(PH3) → BMe2(PH3)⁺ + CH3 + 2 e⁻", "ωB97M-V": 9.06, "PBE0-D3(BJ)": 9.02, "r²SCAN-D4": 8.86, "B2GP-PLYP-D3(BJ)": 8.94, "CCSD(T)": 9.11}], "agreement": {"margin": 0.05, "all methods": {"on_each_member's_sign": {"agree": 3, "disagree": 0}, "on_each_pair's_order": {"agree": 3, "disagree": 0}}, "PBE0-D3(BJ) against ωB97M-V": {"on_each_member's_sign": {"agree": 3, "disagree": 0}, "on_each_pair's_order": {"agree": 3, "disagree": 0}, "mean_difference": 0.203, "mean_absolute_difference_as_percent_of_the_mean_size": 2.4, "mean_absolute_difference_in_changes_between_members_as_percent_of_their_mean_size": 44.3}, "r²SCAN-D4 against ωB97M-V": {"on_each_member's_sign": {"agree": 3, "disagree": 0}, "on_each_pair's_order": {"agree": 3, "disagree": 0}, "mean_difference": 0.127, "mean_absolute_difference_as_percent_of_the_mean_size": 3.0, "mean_absolute_difference_in_changes_between_members_as_percent_of_their_mean_size": 62.6}, "B2GP-PLYP-D3(BJ) against ωB97M-V": {"on_each_member's_sign": {"agree": 3, "disagree": 0}, "on_each_pair's_order": {"agree": 3, "disagree": 0}, "mean_difference": -0.05, "mean_absolute_difference_as_percent_of_the_mean_size": 1.1, "mean_absolute_difference_in_changes_between_members_as_percent_of_their_mean_size": 16.0}, "CCSD(T) against ωB97M-V": {"on_each_member's_sign": {"agree": 3, "disagree": 0}, "on_each_pair's_order": {"agree": 3, "disagree": 0}, "mean_difference": -0.0267, "mean_absolute_difference_as_percent_of_the_mean_size": 0.8, "mean_absolute_difference_in_changes_between_members_as_percent_of_their_mean_size": 15.3}}}, {"quantity": "the threshold at 0 K of dissociative attachment, with the electron on what remains, in eV"}]}